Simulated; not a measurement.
{"formula": "BiMoO4Cl", "space_group": "C2/m", "property": "Bader charges", "method": {"name": "r²SCAN, with Bader's analysis of the density", "program": "our DFT code", "known_error": "In our tests on over 100 crystals, our DFT code's and VASP's mean charges of an element differed by 0.01 e in the median, and by about 0.3 e at most, in perchlorates, where our DFT code's match a calculation with all the electrons."}, "notes": ["Sites are numbered by element in the order of the structure's list, and are given only where an element's atoms differ by 0.05 e or more.", "A Bader charge is not an oxidation state: in a salt it's usually smaller, and in an alloy it also counts how the atoms share the space.", "Our own script averages the atoms' charges, and gives any maximum of the density on a bond between two like atoms of a non-metal or metalloid to those atoms.", "The values leave out spin–orbit coupling.", "The remaining notes are on the crystal's structure and ground state.", "With spin–orbit coupling a gap in r²SCAN is usually too narrow, so it needn't be nearer the real one than the gap without."], "values": {"mean_charges_e": {"Bi": 2.07, "Mo": 2.76, "O": -1.05, "Cl": -0.62}, "charges_of_unlike_sites_e": {"O1": -1.06, "O2": -1.01, "O3": -1.07}, "mean_basin_volumes_Å3": {"Bi": 17.8, "Mo": 11.1, "O": 17.0, "Cl": 31.6}}, "structure": {"cell": {"a": 10.488, "b": 7.433, "c": 7.096, "beta": 107.79}, "sites": [["Bi", "4i", 0.2163, 0, 0.1395], ["Mo", "4i", 0.3632, 0, 0.7303], ["O", "4i", 0.3026, 0, 0.469], ["O", "4i", 0.4624, 0, 0.1952], ["O", "8j", 0.1988, 0.3104, 0.1722], ["Cl", "4i", 0.0049, 0, 0.7581]], "relaxed_in": "r²SCAN", "starting_structure": "a calculated one from the Alexandria database"}, "ground_state": {"method": "r²SCAN", "program": "our DFT code", "energy_above_hull_meV_per_atom": 8, "magnetic_order": "none"}, "notes_on_the_results": {"notes": ["The basins leave out 2% of the cell, where the density is under 0.001 electrons per bohr³.", "The remaining notes are on the crystal's structure and ground state.", "Without spin–orbit coupling, a wide gap in r²SCAN of an oxide of Bi is typically within about 10% of the measured edge of absorption."]}, "run_times": {"this_property": ["Our DFT code, r²SCAN single point with Bader charges (14 atoms, 144 k-points): 31 s on 4 vCPUs (Intel Xeon)."]}}